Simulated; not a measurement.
{"film": "amorphous In–Ga–Zn oxide (In:Ga:Zn = 1:1:4)", "defect": "an added O₂ molecule", "series": "O₂ molecules in amorphous In–Ga–Zn oxide (In:Ga:Zn = 1:1:4), from site to site", "method": "Plane-wave PAW DFT in our DFT code, at the one k-point (¼, ¼, ¼) and at the film's own fixed lattice. r²SCAN found the structures, with the middle of a smooth cutoff at 330 eV in the searches and then at 540 eV. HSE06, DD-PBE0 and HISS are single points at those structures, at 510 eV. DD-PBE0 has 1/ε∞ = 0.272 of exact exchange, by the film's calculated ε∞, and HISS is a double range-separated hybrid. An even number of electrons was relaxed without spin, and then tested for a lower magnetic state in r²SCAN, but not in the hybrids. \"HSE06, relaxed\" is no single point, but has each structure converged again in HSE06. At each charge DFT relaxed starting structures about the site. Where a first round of those gave a form of the wanted sort, with an even number of electrons, a learned potential proposed more. The lowest form of that sort was taken, which needn't be the lowest in the cell. Where hops were searched, it then settled, step by step, into any lower minimum that it reaches with its charge kept, either over less than 0.2 eV or, if that minimum is no hop away, by a way no higher than its lowest hop. The film wasn't annealed about it. The two added O stay bonded: as a molecule at 0, a superoxide at −1 and a peroxide at −2. Unlike other even forms, the molecule was relaxed with spin, as a triplet, and has to keep at least 1.4 of its spin of 2 on its own atoms. Two separate added O may lie lower, and so may the charge −4, as two oxide ions. The first starts lay within about 3.5 Å of the chosen O, and were followed wherever they relaxed to. No dispersion correction was added, which would lower a molecule's energy in the film. Its turning and rattling are treated as harmonic vibrations, which is crude in a wide void. A formation energy has the Fermi level at the same method's conduction edge, counts O from ½O₂ at rest, and has Kumagai and Oba's correction for a charge's images. A level (q/q′) is the Fermi level at which those charges' lowest forms tie. Unless they say otherwise, levels are counted from the same method's conduction edge in the perfect cell, with its atoms at rest, so a positive one is in the band. The valence edge is that cell's highest filled level, and a level under it means that the holes would rather be in the band. Two charges' forms may lie at different places, and what is calculated from both then includes the energy of that move. The edges are from a 2×2×2 mesh through Γ. Electrons that spread over more than a quarter of the atoms are the band's, and give no value. Atoms' charges and spins, lengths and harmonic wavenumbers are r²SCAN's, the last with all but the defect's own atoms held. A free energy adds the ideal gases, those atoms' modes and an O₂'s spin states, less the chosen O's three modes for each O of the film that those atoms include or replace, and no other change in the film's vibrations or edges. To see whether the glass itself had relaxed, each of r²SCAN's forms was undone and relaxed, which can miss a gain. A form one hop away wasn't, and may include one. It's the end of a hop that was recorded, and others may end lower. In, Ga and Zn count as bonded to O, F or N within 2.65, 2.35 and 2.5 Å, and to Cl within 0.35 more. Two anions are bonded within 2.1 Å, or 2.3 with Cl. A metal's count of O leaves out an added O₂. Its bond to O is broken or made if it passes that length by 0.15 Å on both sides. Coordinates are in Å from the middle of the defect's anions, or from the O that has most of a lone hole, as are a form's distances to the chosen site and to other forms. The film's change leaves out any atom that is added or taken out, with its bonds.", "film's_making": "The film is modelled by 6 cubic, periodic and stoichiometric cells of 156 atoms, with no surface and no hydrogen of their own. A learned potential cooled each from a melt, at 10 K/ps from 1,900 to 700 K, at no pressure. 2 more of this film's cells were dropped for beginning to crystallise. r²SCAN relaxed the cells to zero pressure, though a cube keeps a shear stress of about 1 GPa, and aged them: it put a vacancy (neutral, and +2) or a proton at each O, or a hydride beside each metal atom, relaxed, undid that and relaxed again, and kept any form that was over 0.04 eV lower with no O–O or metal–metal bond. A wider search can still find lower ones. A sputtered or ALD film isn't made so, and its structure may differ.", "known_errors": "At 30 sites of ten such defects in three compositions, r²SCAN's search was repeated with up to twice the starts and other random shakes. Of their 55 forms, 51 kept their energy within 0.05 eV. The other four differed by 0.3 to 0.5 eV (20 to 35% of r²SCAN's mean gap), two each way, so a search can miss a lower form. In cells four times as large, relaxed again in r²SCAN at the lower cutoff and with no new search, 55 formation energies moved by 0.13 eV, and 39 levels by 0.12 (root mean squares; both about 9% of that gap). Those of charged added O, of two holes and of two trapped electrons moved by up to 0.5. At the same structures, 16 r²SCAN levels differed in VASP by 0.04 eV, and 47 formation energies by 0.08 (root mean squares; 3 and 6% of that gap). From each method's conduction edge, 27 two-electron levels of added O, and of N, F or Cl in an O's place, lay on average 0.60 eV higher in r²SCAN than in the RPA with G₀W₀'s edge, and 0.42 higher in HSE06 (20 and 14% of G₀W₀'s gap). DD-PBE0's and HISS's differed from the RPA's by 2 and 4% of it (root mean squares).", "lab_check": "No energy or level of this defect in an amorphous film was compared with a measurement, so those and their trends with composition are unchecked. We found no sound measured energy of a peroxide of In, Ga or Zn. In crystals, the enthalpies of making Li₂O₂, SrO₂ and BaO₂ from their metals' oxides and O₂ were compared with measured ones, at 298 K and with r²SCAN's harmonic modes. HSE06's were too high by 0.29 eV for each added O (a root mean square; 49% of their size), which misses our bar of 0.2 eV, DD-PBE0's by 49%, HISS's by 41% and r²SCAN's by 27%. HSE06's changes between metals were off by 17% of the measured changes, within our bar of 50%. HSE06's gap of amorphous InGaZnO₄ is 21% under measured ones, and DD-PBE0's and HISS's are 8 to 9% over.", "cell": {"atoms": "In12 Ga12 Zn48 O84", "side_Å": 12.55, "film's_density_g/cm³": 5.7}, "site": "cell 5, site 94, an O that was chosen beside its cell's widest void", "cell's_gap_eV": {"r²SCAN": 1.16, "HSE06": 2.33, "DD-PBE0": 3.24, "HISS": 3.21, "HSE06, relaxed": 2.36}, "calculated_static_permittivity_in_the_correction": 12.2, "charges": [{"charge": "0", "starting_structures": "28, of which 4 shared their charge with a band, or had another spin on the molecule", "it_is": "a triplet O₂ molecule", "bonds": ["O–O at 1.213 Å"], "its_anions": [{"atom": "O", "its_metals_(and_how_many_O_each_has)": "none", "Bader_charge_e": -0.03, "spin": 0.95}, {"atom": "O", "its_metals_(and_how_many_O_each_has)": "none", "Bader_charge_e": -0.1, "spin": 0.89}], "from_the_chosen_site_Å": 2.92, "film's_change": {"furthest_move": "O by 0.15 Å"}, "atoms_within_3.5_Å_xyz": "O 0.40 0.42 -0.17; O -0.40 -0.42 0.17; O 0.00 1.42 2.50; Zn -0.82 2.30 -1.63; Zn 1.32 -2.20 -1.45; O -0.08 -1.47 -2.58; O -2.07 0.87 -2.11; Zn -0.48 -0.39 3.08; O 2.74 -1.50 -0.36; O 1.16 -1.79 2.34; Zn -0.21 -2.92 1.29; O -3.26 -0.27 -0.05; O 0.75 1.84 -2.65; In -2.48 -1.27 -1.80; Zn 1.84 1.42 2.36; Ga 2.79 -1.32 1.48; O 3.11 0.53 1.37; O 0.06 3.42 -0.35; O -1.70 -2.12 2.20; Zn 0.75 0.05 -3.41", "its_own_atoms'_wavenumbers_cm⁻¹": [1525, 171, 147, 128, 93, 84], "formation_energy_eV": {"r²SCAN": 0.08, "HSE06": 0.51, "DD-PBE0": 0.5, "HISS": 0.45, "HSE06, relaxed": 0.49}, "to_add_for_a_free_energy_eV": {"against": "0.2 bar of O₂", "100 °C": 0.59, "250 °C": 0.81}}, {"charge": "−1", "starting_structures": "14, of which 1 shared their charge with a band, or had another spin on the molecule", "it_is": "a superoxide ion", "bonds": ["O–O at 1.326 Å"], "its_anions": [{"atom": "O", "its_metals_(and_how_many_O_each_has)": "Zn at 2.09 Å (3 O)", "Bader_charge_e": -0.36, "spin": 0.48}, {"atom": "O", "its_metals_(and_how_many_O_each_has)": "Zn at 2.21 Å (4 O), In at 2.33 Å (5 O)", "Bader_charge_e": -0.43, "spin": 0.43}], "from_the_chosen_site_Å": 2.67, "film's_change": {"furthest_move": "Zn by 0.75 Å", "move_over_0.5_Å": "1 Zn", "bonds_broken": "1 Zn–O"}, "its_own_atoms'_wavenumbers_cm⁻¹": [1165, 422, 285, 222, 188, 132], "highest_filled_Kohn–Sham_level,_where_it's_over_the_valence_edge_and_lies_at_the_defect,_from_the_conduction_edge_eV": {"r²SCAN": -0.85, "HSE06": -2.08, "HSE06, relaxed": -2.0}, "formation_energy_eV": {"r²SCAN": -0.46, "HSE06": -0.28, "DD-PBE0": -0.69, "HISS": -0.81, "HSE06, relaxed": -0.33}, "of_which_the_images'_correction_in_r²SCAN_eV": 0.11, "to_add_for_a_free_energy_eV": {"against": "0.2 bar of O₂", "100 °C": 0.69}}, {"charge": "−2", "starting_structures": "40", "it_is": "a peroxide ion", "bonds": ["O–O at 1.493 Å"], "its_anions": [{"atom": "O", "its_metals_(and_how_many_O_each_has)": "Zn at 2.06 Å (3 O), In at 2.21 Å (5 O), Zn at 2.29 Å (4 O)", "Bader_charge_e": -0.75}, {"atom": "O", "its_metals_(and_how_many_O_each_has)": "Zn at 1.96 Å (3 O)", "Bader_charge_e": -0.66}], "from_the_chosen_site_Å": 2.64, "film's_change": {"furthest_move": "Zn by 1.05 Å", "move_over_0.5_Å": "1 Zn and 1 O", "bonds_broken": "1 In–O and 1 Zn–O", "bonds_made": "1 Zn–O"}, "atoms_within_3.5_Å_xyz": "O -0.10 -0.63 -0.38; O 0.10 0.63 0.38; Zn 0.12 2.05 -0.97; Zn 0.28 -2.04 1.07; In -1.96 -0.66 -1.58; Zn 1.76 -1.56 -1.36; O -1.53 1.48 -2.00; O -2.91 0.45 0.04; O -1.23 -1.50 2.23; Zn -0.04 0.26 2.96; O 1.65 -1.18 2.34; O 1.17 -3.06 -0.29; O 3.24 -0.83 -0.34; O 0.99 -1.12 -3.08", "its_own_atoms'_wavenumbers_cm⁻¹": [834, 466, 408, 302, 248, 180], "highest_filled_Kohn–Sham_level,_where_it's_over_the_valence_edge_and_lies_at_the_defect,_from_the_conduction_edge_eV": {"r²SCAN": -0.25, "HSE06": -1.43, "DD-PBE0": -2.36, "HISS": -2.42, "HSE06, relaxed": -1.29}, "formation_energy_eV": {"r²SCAN": -0.53, "HSE06": -0.56, "DD-PBE0": -1.34, "HISS": -1.42, "HSE06, relaxed": -0.63}, "of_which_the_images'_correction_in_r²SCAN_eV": 0.45, "to_add_for_a_free_energy_eV": {"against": "0.2 bar of O₂", "100 °C": 0.74}}], "between_the_charges'_forms_in_r²SCAN_Å": {"0 and −1": 0.6, "0 and −2": 0.7, "−1 and −2": 0.1}, "levels_from_the_conduction_edge_eV": {"(0/−2)": {"r²SCAN": -0.31, "HSE06": -0.53, "DD-PBE0": -0.92, "HISS": -0.94, "HSE06, relaxed": -0.56}, "(0/−1)": {"r²SCAN": -0.54, "HSE06": -0.79, "DD-PBE0": -1.18, "HISS": -1.26, "HSE06, relaxed": -0.82}, "(−1/−2)": {"r²SCAN": -0.08, "HSE06": -0.27, "DD-PBE0": -0.65, "HISS": -0.61, "HSE06, relaxed": -0.3}}, "correlation_energy_U,_the_second_electron's_level_less_the_first's_eV": {"r²SCAN": 0.47, "HSE06": 0.52, "DD-PBE0": 0.53, "HISS": 0.65, "HSE06, relaxed": 0.52}, "stablest_of_these_charges_at_the_conduction_edge,_before_any_hop": {"r²SCAN": "−2", "HSE06": "−2", "DD-PBE0": "−2", "HISS": "−2", "HSE06, relaxed": "−2"}, "those_methods_agree_on_it": true, "notes": ["At charge −2, in r²SCAN, the highest filled level lies over the conduction edge or within 0.3 eV of it, so in a larger cell the band may take its electrons."], "note_on_the_runs": "A run of rough relaxations has up to four, with the time of all and the steps of the longest.", "run_times": ["rough r²SCAN relaxations of a search, in our DFT code, 8 runs (156 to 158 atoms): 44 to 2,906 s each on 8 vCPUs (AMD EPYC, Intel Xeon).", "rough r²SCAN relaxations of a search, in our DFT code, 27 runs (156 to 158 atoms): 60 to 2,064 s each on 4 vCPUs (AMD EPYC, Intel Xeon).", "relaxations with a learned potential, and not DFT, 2 runs (158 atoms): 6 s each on one shared H100.", "r²SCAN relaxation and single point, in our DFT code (158 atoms): 885 s on 16 vCPUs (Intel Xeon).", "single points in HSE06, DD-PBE0, HISS, with the search for lower states, in our DFT code, 3 runs (158 atoms): 66 to 133 s each on one H100.", "HSE06 relaxation and single point, in our DFT code, 3 runs (158 atoms): 30 to 67 s each on one H100.", "r²SCAN force constants by finite differences, in our DFT code, 4 runs (156 to 158 atoms): 184 to 1,414 s each on 8 vCPUs (AMD EPYC, Intel Xeon).", "r²SCAN relaxation and single point, in our DFT code, 2 runs (158 atoms): 175 to 1,080 s each on 8 vCPUs (AMD EPYC, Intel Xeon).", "the molecule O₂ in each method, in our DFT code (2 atoms): 50 s on one H200.", "r²SCAN relaxation and single point, in our DFT code (156 atoms): 14 s on one H200.", "single points in HSE06, DD-PBE0, HISS, with the search for lower states, in our DFT code (156 atoms): 47 s on one H200.", "HSE06 relaxation and single point, in our DFT code (156 atoms): 18 s on one H200.", "single points in r²SCAN, HSE06, DD-PBE0, HISS, with the search for lower states, in our DFT code (156 atoms): 105 s on one H200.", "single points in HSE06, with the search for lower states, in our DFT code (156 atoms): 33 s on one H200."]}